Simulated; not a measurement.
{"step": "SiH3N(C(CH3)(NCH3))(CH3)* → Me-amd* + SiH3*", "abbreviations": {"Me-amd": "N,N'-dimethylacetamidinate, C4H9N2"}, "face": "CsCl-type RuSi(110)", "about": "Part of a network of reactions for the thermal atomic layer deposition of RuSi on itself. The slab was cut from the crystal at rev-vdW-DF2's lattice (a = 2.931 Å), and is 6.3 Å thick, with its lowest 50% of atoms held and Ru and Si outermost. In rev-vdW-DF2 it had the lowest surface energy of 8 endings of 5 low-index faces that aren't polar, each in its smallest cell, at chemical potentials midway between those of the film's equilibria with its two neighbouring solids. In rev-vdW-DF2's tests of this slab with Cl, CO and an adatom, a finer k-mesh than the energies' moved an energy of adsorption by up to 0.03 eV (1.5%), a wider cell (where the site was the same) by 0.02 eV (1.1%), and more held layers by 0.04 eV (2.2%), where the percentages are of those energies' mean size. The film is taken to be this form of the crystal, though it may grow in another, or be amorphous.", "method": "Plane-wave PAW DFT in our DFT code. rev-vdW-DF2 made the structures and vibrations, from starts that learned potentials proposed, and r²SCAN+rVV10, optB88-vdW and RPBE are single points on those structures. optB88-vdW is close kin to rev-vdW-DF2, so their agreement shows little, and RPBE has no dispersion, so it binds large fragments too weakly. A star marks what is adsorbed. Each fragment is alone in its cell on a clean face, where a film that grows is crowded and rough. Energies are electronic, with no zero-point energy unless they say so. The slab is Ru32Si32, with its lowest 32 atoms held, in a cell of 0.97 nm² by 25 Å, with a dipole correction. Its k-mesh is 2×2 shifted for structures and 3×3 for energies, which are extrapolated from a Gaussian smearing of 0.2 eV. Each energy had a search for lower electronic states. rev-vdW-DF2's also tested for a magnet, and the other methods have spin only where it found one. Wavenumbers are with the slab held still, so by the reduced mass the stretch of a bond to one of its atoms is too low, by up to about half where that atom is much the lighter. Reactants and products are each at their lowest found, and apart, from runs that aren't among those timed here. For a metal complex that any cycle doses, a whole silane, H2, O2, O3 and N2O, that is only among the forms in which it lands from the gas. Free molecules and solids were relaxed in rev-vdW-DF2 too, in cells and meshes of their own, and each method has one cutoff for them and the slab. Atoms count as bonded within 1.22 times the sum of their covalent radii plus 0.1 Å, and hollows of different stacking aren't told apart.", "search": "The learned potential PET-MAD began 18 scans and 40 guesses with the bonds half made, and refined the lowest, which it also tried at 24 other places. Another learned potential climbed from 32 copies of the lowest tops. DFT tried 3 of the lowest paths, and a lower one may exist. Moves between sites and conformers are taken to be faster than the step. One calculator jumped between all these structures, which is the likely cause of any warning on its trajectory's energy.", "known_errors": ["Against 15 barriers of small molecules on Ru, Rh, Ir and NiAl, derived from measurements (three are those of functionals that match molecular beams, one of them RPBE), the mean absolute error was 0.41 eV (46% of the mean size) in rev-vdW-DF2, 0.50 (55%) in r²SCAN+rVV10, 0.35 (39%) in optB88-vdW and 0.16 (18%) in RPBE. On average rev-vdW-DF2 put the 7 from the gas 0.56 eV (77%) too low, the 5 splittings on the surface 0.29 eV (31%) too low and the 3 recombinations 0.28 eV (22%) too high. In rev-vdW-DF2, 29 differences between them of over 0.2 eV (0.87 on average) were 58% off, and 86% had the right sign. So rev-vdW-DF2 missed our pass mark (0.2 eV and 25%, with differences under 50% off and 85% right in sign). RPBE met it. Trends between faces are barely tested. No measured case had a halogen, a precursor or a large ligand, or was on Mo or a silicide.", "A random 162 steps were searched again on PET-MAD alone, about three times as hard and from another seed. In rev-vdW-DF2 its top was over 0.1 eV lower (about 14% of a typical barrier) in 24, and that much higher in 11. Only 10 of the lower ones were converged saddles that lead to the products, and those were at most 0.5 eV lower.", "As a test of the program alone, VASP made r²SCAN+rVV10 single points on the same structures for 1099 steps of smaller fragments without spin. Its barriers differed from our DFT code's by a mean 0.004 eV (0.6% of their mean size), and by at most 0.03."], "outcome": "The top is a saddle that was converged on DFT's forces, with a negative curvature along its mode. DFT relaxations from its two sides gave the structures before and after it. Those could stop at 0.05 eV/Å, so either may be a shelf and no true minimum.", "top_above_the_reactants_eV": {"rev-vdW-DF2": 0.68, "r²SCAN+rVV10": 0.71, "optB88-vdW": 0.76, "RPBE": 0.9, "range": "0.22 eV, 29% of their mean size (0.08 eV without RPBE)"}, "top_above_the_free_molecule_eV": {"rev-vdW-DF2": -1.61, "r²SCAN+rVV10": -1.79, "optB88-vdW": -1.46, "RPBE": 0.14, "range": "1.93 eV, 154% of their mean size (0.33 eV without RPBE)", "signs": "differ, but only by RPBE's"}, "reaction_energy_eV": {"rev-vdW-DF2": -0.19, "r²SCAN+rVV10": -0.2, "optB88-vdW": -0.12, "RPBE": -0.11, "range": "0.09 eV, 58% of their mean size (0.08 eV without RPBE)", "signs": "agree"}, "rates": {"about": "By transition-state theory, at kT/h over the highest in free energy of the top and the two sides, with no tunnelling, diffusion or count of equivalent paths. Where two fragments meet, a constant is per site, and is to be multiplied by both coverages. The adsorbate's atoms vibrate harmonically on a rigid slab, with imaginary modes and those under 50 cm⁻¹ raised to that, which understates the entropy of what is loosely bound.", "°C": [200, 300, 400], "forward": {"rev-vdW-DF2_zero_point_change_to_the_top_eV": -0.05, "rev-vdW-DF2_prefactor_over_the_top_at_300_°C_per_s": "1.8e+12", "log10_rate_constant_per_s": {"rev-vdW-DF2": [5.5, 6.7, 7.6], "r²SCAN+rVV10": [5.2, 6.5, 7.4], "optB88-vdW": [4.7, 6.1, 7.0], "RPBE": [3.2, 4.8, 6.0], "range": [2.3, 1.9, 1.6], "range_without_RPBE": [0.8, 0.6, 0.6]}}, "backward": {"rev-vdW-DF2_zero_point_change_to_the_top_eV": -0.05, "rev-vdW-DF2_prefactor_over_the_top_at_300_°C_per_s": "1.7e+12", "log10_rate_constant_per_s": {"rev-vdW-DF2": [3.4, 4.9, 6.0], "r²SCAN+rVV10": [3.0, 4.6, 5.8], "optB88-vdW": [3.3, 4.9, 6.0], "RPBE": [2.0, 3.8, 5.1], "range": [1.4, 1.1, 0.9], "range_without_RPBE": [0.4, 0.3, 0.2]}}, "from_the_gas": {"about": "Of an ideal gas that is trapped at every collision, and then either leaves or takes this step, on 15 sites a nm².", "collisions_per_site_and_s_at_10_Pa": [7500.0, 6800.0, 6300.0], "log10_chance_per_collision": {"rev-vdW-DF2": [0.0, 0.0, 0.0], "r²SCAN+rVV10": [0.0, 0.0, 0.0], "optB88-vdW": [0.0, 0.0, 0.0], "RPBE": [-8.9, -8.6, -8.3], "range": [8.9, 8.6, 8.3], "range_without_RPBE": [0.0, 0.0, 0.0]}}}, "in_rev-vdW-DF2": {"apart": {"SiH3N(C(CH3)(NCH3))(CH3)*": "N to 1 Si; Si to 2 Ru and 1 Si; H to 1 Ru (×2)", "Me-amd*": "N to 1 Ru (×2)", "SiH3*": "Si to 2 Ru; H to 1 Ru"}, "along_the_path": {"before": {"eV_against_the_top_on_the_structures_mesh": -0.58, "parting_N11–Si16_Å": 1.85, "bonded": "N to 1 Ru; N to 1 Si; Si to 2 Ru and 1 Si; H to 1 Ru (×2)"}, "top": {"eV_against_the_top_on_the_structures_mesh": 0.0, "parting_N11–Si16_Å": 2.58, "bonded": "N to 1 Ru; N to 1 Si; Si to 2 Ru and 2 Si; H to 1 Ru (×2)"}, "after": {"eV_against_the_top_on_the_structures_mesh": -0.33, "parting_N11–Si16_Å": 3.43, "bonded": "N to 1 Ru; N to 1 Si; Si to 2 Ru and 1 Si; H to 1 Ru (×2)"}}, "at_the_top": {"bonds_to_the_slab_Å": {"N5–Ru(s)": [2.2], "N11–Si(s)": [1.89], "Si16–Ru(s)": [2.29, 2.31], "Si16–Si(s)": [2.57, 2.82], "H17–Ru(s)": [1.68], "H18–Ru(s)": [1.68]}, "own_bonds_Å": {"C1–N5": 1.47, "N5–C6": 1.31, "C6–C7": 1.51, "C6–N11": 1.39, "N11–C12": 1.48, "Si16–H17": 1.86, "Si16–H18": 1.88, "Si16–H19": 1.49}, "bader_charge_e": -0.27, "bader_charges_e": {"C1": 0.31, "N5": -1.09, "C6": 0.99, "C7": 0.02, "N11": -1.35, "C12": 0.3, "Si16": 1.52}, "work_function_eV": {"clean": 5.14, "with_it": 3.37}, "d_band_centre_of_the_bonded_atoms_when_clean_eV": -1.33, "largest_move_of_a_slab_atom_Å": 0.54, "wavenumbers_cm-1": "161i 60 87 103 120 172 180 190 215 237 254 272 336 373 376 399 430 470 516 518 567 588 627 661 741 802 948 997 1016 1076 1090 1100 1104 1134 1278 1349 1374 1400 1406 1422 1430 1440 1443 1466 1546 1743 1756 2150 2880 2922 2950 2973 2981 3015 3023 3036 3053", "structure_Å": "C1 0.00 0.00 2.86; H2 0.30 0.99 2.46; H3 0.80 -0.71 2.59; H4 -0.07 0.05 3.95; N5 -1.24 -0.44 2.21; C6 -2.33 -0.48 2.93; C7 -2.39 -0.02 4.37; H8 -1.89 0.95 4.48; H9 -3.43 0.10 4.68; H10 -1.90 -0.73 5.05; N11 -3.53 -0.91 2.37; C12 -4.19 -1.96 3.17; H13 -3.52 -2.82 3.32; H14 -5.08 -2.30 2.65; H15 -4.50 -1.57 4.16; Si16 -5.48 0.65 1.72; H17 -6.43 -0.95 1.64; H18 -4.03 1.84 1.65; H19 -5.79 0.85 3.16; Ru(s) -1.10 -0.74 0.04; Si(s) -3.55 -1.00 0.48; Si(s) -7.05 1.73 0.00; Ru(s) -5.99 -0.83 0.02; Ru(s) -4.29 1.61 0.01"}}, "doubts": ["Some of these results are doubtful; see the notes after them."], "notes_on_the_results": {"doubts": ["On PET-MAD the molecule broke as it landed in 90 of 112 tries, so it probably also has a faster way to split than this one."]}, "run_times": ["a search for a fragment's poses with the learned potential PET-MAD (83 atoms): 1,661 s on 16 vCPUs (Intel Xeon).", "a search for a step's saddles with the learned potential PET-MAD (83 atoms): 1,170 s on 16 vCPUs (Intel Xeon).", "rev-vdW-DF2 search for a saddle and its ends in our DFT code, with the learned potential PET-MAD choosing the steps, 2 runs (83 atoms): 379 to 766 s each on 16 vCPUs (AMD EPYC, Intel Xeon).", "rev-vdW-DF2 relaxation of a slab in our DFT code (64 atoms): 22 s on 16 vCPUs (AMD EPYC).", "rev-vdW-DF2 single point on a slab in our DFT code, with a search for lower electronic states, 3 runs (64 to 83 atoms): 13 to 208 s each on 16 vCPUs (AMD EPYC).", "r²SCAN+rVV10 single point on a slab in our DFT code, with a search for lower electronic states, 2 runs (64 to 83 atoms): 79 to 148 s each on 16 vCPUs (AMD EPYC, Intel Xeon).", "optB88-vdW single point on a slab in our DFT code, with a search for lower electronic states, 2 runs (64 to 83 atoms): 22 to 32 s each on 16 vCPUs (AMD EPYC).", "RPBE single point on a slab in our DFT code, with a search for lower electronic states, 2 runs (64 to 83 atoms): 19 to 25 s each on 16 vCPUs (AMD EPYC).", "searches for saddles and their ends with a learned potential, and not DFT (83 atoms): 31 s on one shared H100.", "rev-vdW-DF2 force constants of an adsorbate by finite differences in our DFT code, 4 runs (83 atoms): 349 to 870 s each on 16 vCPUs (AMD EPYC, Intel Xeon)."]}